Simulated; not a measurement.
{"formula": "CsSbO2", "space_group": "C2/c", "property": "electric field gradients and quadrupole couplings", "method": {"name": "r²SCAN", "program": "dft", "known_error": "In our tests on 74 crystals, 83 quadrupole couplings of various elements lay typically 10% from the measured ones, and within 25% four times in five, though small ones can be far off."}, "notes": ["The gradients are for atoms at rest. Vzz is the tensor's principal value of largest size. A coupling is the size of eQVzz/h, for the isotope's tabulated quadrupole moment Q (Stone, IAEA, INDC(NDS)-0833, 2021).", "Spin–orbit coupling is left out, which can move the gradients at and beside Sb. In our tests it moved some heavy elements' by next to nothing, and Bi's in Bi₂Se₃ by over half.", "The remaining notes are on the crystal's structure and ground state.", "The gap in r²SCAN is typically 20 to 30% too narrow, by our tests."], "structure": {"cell": {"a": 8.119, "b": 10.004, "c": 5.583, "beta": 121.77}, "sites": [["Cs", "4e", 0, 0.1478, 0.25], ["Sb", "4e", 0, 0.5797, 0.25], ["O", "8f", 0.1706, 0.4577, 0.2012]], "relaxed_in": "r²SCAN", "starting_structure": "a measured one from the Crystallography Open Database"}, "values": {"sites": {"Cs": {"Vzz_1e21_V_per_m2": -7.78, "asymmetry": 0.64, "isotope": "133Cs", "quadrupole_coupling_size_MHz": 0.645, "highest_NQR_line_MHz": 0.132}, "Sb": {"Vzz_1e21_V_per_m2": -37.6, "asymmetry": 0.57, "Vzz_axis": "along b", "isotope": "121Sb", "quadrupole_coupling_size_MHz": 494, "highest_NQR_line_MHz": 140}, "O": {"Vzz_1e21_V_per_m2": 7.97, "asymmetry": 0.43, "isotope": "17O", "quadrupole_coupling_size_MHz": 4.94, "highest_NQR_line_MHz": 1.43}}}, "ground_state": {"method": "r²SCAN", "program": "dft", "energy_above_hull_meV_per_atom": 0, "magnetic_order": "none"}, "notes_on_the_results": {"notes": ["By Löwdin's projections, Sb's p orbital along the axis of Vzz holds 0.94 electrons, and the two across it 0.55 each on average. These counts move charge from anions to cations, so they compare only between sites with like neighbours, and to about 0.03 electron. In our tests such counts followed large changes of a gradient, but not always those of about 10%."]}, "run_times": {"this_property": ["r²SCAN single point with electric field gradients (8 atoms, 224 k-points): 12 s on 4 vCPUs (AMD EPYC).", "r²SCAN single point (8 atoms, 224 k-points): 18 s on 4 vCPUs (AMD EPYC).", "Together these used 2.0 vCPU-minutes."]}}